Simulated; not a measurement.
{"formula": "BaAg2Se2", "space_group": "C2/c", "property": "band gap", "method": {"name": "HSE06, without phonons or spin–orbit coupling, but for the values that name the coupling", "program": "dft", "known_error": "In our tests on 80 compounds of Cu or Ag, HSE06 missed the measured gap by 0.35 eV on average, and was usually too narrow."}, "notes": ["HSE06's band edges were sought on its k-mesh, at points where the ground state's bands lie at or near their edges, and where its own levels pointed to a narrower gap. So a place that symmetry doesn't fix is usually taken from those bands, and is only rough.", "Coordinates of k are in the reciprocal axes of the conventional cell."], "caution": "The crystal's structure or ground state is in some doubt; see the notes after the results.", "structure": {"cell": {"a": 5.086, "b": 16.735, "c": 6.633, "beta": 96.84}, "sites": [["Ag", "8f", 0.2347, 0.065, 0.1504], ["Ba", "4e", 0, 0.3183, 0.25], ["Se", "4e", 0, 0.6928, 0.25], ["Se", "4e", 0, 0.9354, 0.25]], "relaxed_in": "r²SCAN+rVV10", "starting_structure": "a calculated one from the Alexandria database"}, "values": {"band_gap_eV": 1.93, "gap_type": "indirect", "valence_top_at": "near k = (0.28, 0, −0.3)", "conduction_bottom_at": "Γ", "least_direct_gap_eV": 2.01, "least_direct_gap_at": "Γ", "band_gap_with_spin_orbit_eV": 1.93}, "ground_state": {"method": "r²SCAN+rVV10", "program": "dft", "energy_above_hull_meV_per_atom": 55, "band_gap_eV": 1.42, "magnetic_order": "none"}, "notes_on_the_results": {"notes": ["Spin–orbit coupling doesn't change the gap in r²SCAN on this structure, and so is taken not to change HSE06's.", "The remaining notes are on the crystal's structure and ground state.", "The crystal lies 55 meV per atom above another structure of this formula, one built by analogy with a form of BaAg₂Te₂, in space group Pnma."]}, "run_times": {"this_property": ["HSE06 single point with band energies (10 atoms, 60 k-points, bands at 6 k-points): 33 s on 16 vCPUs (AMD EPYC).", "r²SCAN single point, 2 runs (10 atoms): 6 s (36 k-points) and 21 s (162 k-points) on 4 vCPUs (AMD EPYC).", "r²SCAN single point with band energies (10 atoms, 36 k-points, bands at 101 k-points): 13 s on 16 vCPUs (AMD EPYC).", "r²SCAN single point with band energies, 2 runs (10 atoms, 36 k-points): 11 s (bands at 15 k-points) and 14 s (bands at 24 k-points) on 4 vCPUs (AMD EPYC).", "r²SCAN+SOC single point with band energies (10 atoms, 36 k-points, with a search for the band edges over many further k-points): 15 s on 16 vCPUs (AMD EPYC).", "Together these used 20 vCPU-minutes.", "Of these, the runs added for a study of the band edges with spin–orbit coupling (methods run: r²SCAN, r²SCAN+SOC) used 11 vCPU-minutes.", "A calculation may also rest on runs that weren't added for it."]}}